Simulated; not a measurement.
{"formula": "NiCo2Te4", "space_group": "C2/m", "property": "Bader charges", "method": {"name": "r²SCAN, with Bader's analysis of the density", "program": "our DFT code", "known_error": "In our tests on over 100 crystals, our DFT code's and VASP's mean charges of an element differed by 0.01 e in the median, and by about 0.3 e at most, in perchlorates, where our DFT code's match a calculation with all the electrons."}, "notes": ["Sites are numbered by element in the order of the structure's list, and are given only where an element's atoms differ by 0.05 e or more.", "A Bader charge is not an oxidation state: in a salt it's usually smaller, and in an alloy it also counts how the atoms share the space.", "Our own script averages the atoms' charges, and gives any maximum of the density on a bond between two like atoms of a non-metal or metalloid to those atoms.", "Electrons between the atoms, as in an electride, count as an atom's unless the density has a maximum there.", "The values leave out spin–orbit coupling.", "The remaining notes are on the crystal's structure and ground state.", "r²SCAN puts the magnetic metals Cr, Fe and Co too low in energy beside many of their compounds, so this crystal's energy above the hull may be too high."], "caution": "The crystal's structure or ground state is in some doubt; see the notes after the results.", "values": {"mean_charges_e": {"Ni": 0.18, "Co": 0.15, "Te": -0.12}, "charges_of_unlike_sites_e": {"Te1": -0.08, "Te2": -0.16}, "mean_basin_volumes_Å3": {"Ni": 12.3, "Co": 12.1, "Te": 26.1}}, "structure": {"cell": {"a": 12.717, "b": 3.885, "c": 6.656, "beta": 121}, "sites": [["Ni", "2a", 0, 0, 0], ["Co", "4i", 0.2539, 0, 0.264], ["Te", "4i", 0.1304, 0, 0.467], ["Te", "4i", 0.3663, 0, 0.0306]], "relaxed_in": "r²SCAN", "starting_structure": "a calculated one from the Alexandria database"}, "ground_state": {"method": "r²SCAN", "program": "our DFT code", "energy_above_hull_meV_per_atom": 59, "magnetic_order": "antiferromagnetic"}, "notes_on_the_results": {"notes": ["The remaining notes are on the crystal's structure and ground state.", "Another structure of this formula, one built by analogy with a form of NiCo₂S₄, in space group Fd-3m, lies 59 meV per atom below the crystal.", "DFT often gives a metal weak moments that the real one lacks, so this one's may not be real."]}, "run_times": {"this_property": ["Our DFT code, r²SCAN single point with Bader charges (14 atoms, 336 k-points, spin-polarised): 62 s on 16 vCPUs (AMD EPYC)."]}}